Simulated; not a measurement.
{"formula": "KZr2(AsO4)3", "space_group": "R-3c", "property": "relaxed structure and formation energy", "method": {"name": "r²SCAN", "program": "dft", "known_error": "On oxides and halides in our tests, it missed measured formation enthalpies by 0.07 eV per atom and volumes by 1% on average. Its competing phases and elements may have used one too. Put on one zero, their energies agreed within 0.13 meV per atom in nine of ten, but about one magnetic run in fifty ended in another state."}, "notes": ["A learned potential took the relaxation's first steps, and DFT finished it. No distortion of lower symmetry was looked for, except any that an order of spins or orbitals brings, so the crystal may be unstable against one.", "The hull is built from a list of measured and predicted phases of these elements, in the same method. Most of those were relaxed by a learned potential and then loosely by DFT, which in a few left the potential's cell as it was.", "In our tests the cohesive energies of 22 transition metals missed by 0.4 eV per atom on average, and a compound carries its elements' errors in proportion.", "A label such as O1 counts that element's sites, in the structure's order.", "The formation energy is relative to bcc K, ω-Zr (lower in r²SCAN than its usual form), black As (not its usual form) and O₂ molecules.", "Our list of phases has no other structure of this formula, so none was compared.", "The gap in r²SCAN is typically 20 to 30% too narrow, by our tests."], "structure": {"cell": {"a": 9.134, "c": 24.494}, "sites": [["K", "6b", 0, 0, 0], ["Zr", "12c", 0, 0, 0.1471], ["As", "18e", 0.2849, 0, 0.25], ["O", "36f", 0.0279, 0.191, 0.9063], ["O", "36f", 0.0411, 0.2038, 0.1946]], "relaxed_in": "r²SCAN", "before_relaxation": {"source": "a calculated one from the Materials Project", "space_group": "R-3c", "cell": {"a": 9.254, "c": 24.932}, "sites": [["K", "6b", 0, 0, 0], ["Zr", "12c", 0, 0, 0.1477], ["As", "18e", 0.2844, 0, 0.25], ["O", "36f", 0.0276, 0.1903, 0.9057], ["O", "36f", 0.0444, 0.2051, 0.1946]]}}, "values": {"formation_energy_eV_per_atom": -2.287, "energy_above_hull_meV_per_atom": 0, "cohesive_energy_eV_per_atom": 5.34, "band_gap_eV": 5.03, "gap_is_direct": true, "least_direct_gap_eV": 5.03, "density_g_per_cm3": 3.59, "volume_Å3_per_atom": 16.39, "magnetic_order": "none", "dimensions_of_bonding": 3, "is_polar": false, "nearest_neighbours_Å": {"As–O": 1.68, "Zr–O": 2.06, "K–O": 2.82}, "neighbours": {"K": "6 O at 2.82 Å", "Zr": "6 O (3 at 2.06 and 3 at 2.09 Å) [ZrO₆ octahedron, angles 85 to 94°]", "As": "4 O at 1.68 Å [AsO₄ tetrahedron, angles 107 to 113°]", "O1": "1 As at 1.68 Å, 1 Zr at 2.09 Å (As–O–Zr 150°) and 1 K at 2.82 Å", "O2": "1 As at 1.68 Å and 1 Zr at 2.06 Å (As–O–Zr 151°)"}, "shortest_distances_of_other_pairs_Å": {"K–Zr": 3.6}, "lowest_mixture_of_other_formulas": [{"formula": "Zr2O(AsO4)2", "space_group": "C2/m", "share_of_atoms": 0.361, "formation_energy_eV_per_atom": -2.461, "structure_is_by_analogy": true}, {"formula": "K2Zr(AsO4)2", "space_group": "P-3", "share_of_atoms": 0.361, "formation_energy_eV_per_atom": -2.183, "structure_is_from": "OQMD"}, {"formula": "ZrAs2O7", "space_group": "P2_1/c", "share_of_atoms": 0.278, "formation_energy_eV_per_atom": -2.053, "structure_is_by_analogy": true}], "energy_above_that_mixture_meV_per_atom": -39}, "notes_on_the_results": {"notes": ["Through its 6 O, Zr shares corners with 6 As. Through its 4 O, As shares corners with 4 Zr. That count leaves out K.", "The relaxed crystal is itself among the listed phases, one from the Materials Project, and the Materials Project or the COD lists a sample in its space group.", "No moments survive from a start with parallel spins.", "The band gap is direct, at Γ. The conduction bands are as low at a point near k = (0.11, 0.17, 0.11), to within 0.01 eV. Here k is in the reciprocal axes of the conventional cell."]}, "run_times": {"relaxation_and_ground_state": ["The learned potential PET-MAD, first guess at the structure, which DFT may not use (36 atoms): 15 s on 4 vCPUs (Intel Xeon).", "r²SCAN single point (36 atoms, 16 k-points, spin-polarised): 21 s on 4 vCPUs (AMD EPYC).", "r²SCAN single point (36 atoms, 4×4×4 k-mesh): 11 s on 16 vCPUs (AMD EPYC).", "r²SCAN relaxation (36 atoms, 16 k-points, 7 steps): 11 s on 16 vCPUs (AMD EPYC).", "r²SCAN single point with band energies, 2 runs (36 atoms, 16 k-points): 12 s (bands at 11 k-points) and 18 s (bands at 27 k-points) on 16 vCPUs (AMD EPYC).", "Together these used 16 vCPU-minutes."]}}